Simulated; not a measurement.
{"material": "amorphous Si₈₈H₁₂ at 2.099 g/cm³", "nominal_atomic_percent": {"H": 12.0, "Si": 88.0}, "how_its_cells_were_made": "Learned potentials (NEPs) cooled 6 melts of about 109 atoms (starting temperature 2000 to 2400 K) at 4.9 to 83 K/ps, at the stated density. Of several coolings of each, the amorphous one of lowest energy was annealed by the learned potential PET-MAD. The amorphous ones were 6 from NEP89. VASP, in r²SCAN+rVV10 without spin, then relaxed each glass's atoms at 0 K. Springs hindered gas molecules from forming while it was hot. The density is an input. So fast a quench leaves far more dangling bonds than a real film has, and the composition may really crystallise or unmix.", "cell": "Number 5 of 6. One cell's values scatter about the glass's.", "atoms_in_the_cell": {"H": 14, "Si": 98}, "structure": {"method": "A learned potential's quench, last relaxed in r²SCAN+rVV10 by our DFT code.", "cubic_cell_side_angstrom": 12.983, "positions_angstrom": {"H": [[6.92, 4.41, 0.91], [2.79, 7.73, 3.9], [2.21, 9.9, 4.7], [7.76, 4.34, 3.05], [5.95, 5.45, 2.52], [4.91, 9.09, 0.3], [9.47, 6.43, 1.51], [6.8, 12.92, 1.46], [7.91, 7.93, 12.09], [8.65, 5.36, 6.42], [9.82, 6.85, 3.98], [7.18, 8.43, 5.93], [4.51, 9.49, 11.06], [3.62, 4.93, 2.72]], "Si": [[8.07, 0.99, 8.87], [5.16, 10.6, 10.29], [11.95, 4.65, 4.91], [9.62, 0.35, 1.94], [0.66, 9.69, 11.39], [12.88, 10.99, 7.85], [8.66, 10.78, 4.52], [10.79, 7.94, 6.81], [12.67, 7.52, 1.74], [11.67, 3.68, 8.89], [1.05, 3.88, 0.77], [0.56, 11.53, 1.54], [7.27, 0.71, 11.12], [5.4, 9.56, 8.17], [1.99, 4.55, 11.78], [9.19, 10.57, 11.74], [0.07, 0.72, 0.78], [3.41, 1.48, 6.87], [6.04, 3.99, 10.95], [11.04, 10.26, 6.39], [2.95, 1.44, 3.31], [6.18, 0.95, 4.12], [12.78, 7.58, 7.96], [1.78, 8.47, 4.72], [0.51, 6.21, 11.01], [0.67, 11.85, 3.83], [8.43, 1.28, 3.74], [2.64, 5.33, 6.19], [1.71, 2.35, 5.02], [7.46, 6.62, 11.54], [5.63, 11.32, 6.57], [10.28, 4.55, 10.55], [5.21, 6.18, 11.02], [0.04, 1.9, 9.68], [5.01, 2.23, 2.53], [5.59, 12.27, 0.82], [9.72, 3.32, 12.46], [9.86, 9.48, 9.72], [2.27, 10.91, 7.88], [8.82, 3.9, 6.08], [2.08, 1.77, 1.18], [3.14, 8.64, 8.53], [1.3, 5.78, 2.19], [3.78, 9.28, 1.28], [6.88, 4.48, 8.81], [12.73, 0.35, 11.51], [9.15, 1.07, 12.61], [7.32, 2.69, 7.44], [8.59, 5.81, 9.63], [9.07, 7.7, 8.4], [1.23, 4.66, 4.46], [10.22, 0.06, 9.09], [11.42, 6.0, 12.08], [12.32, 0.3, 8.09], [10.47, 12.58, 11.36], [1.62, 11.81, 11.39], [12.28, 9.41, 9.48], [2.33, 4.77, 8.43], [1.91, 7.55, 6.83], [2.59, 11.2, 0.47], [3.01, 12.14, 3.95], [11.76, 10.51, 4.15], [4.86, 4.65, 5.56], [11.62, 4.2, 0.67], [2.14, 2.97, 9.95], [11.0, 3.82, 2.91], [11.61, 1.57, 2.43], [4.99, 4.53, 3.19], [4.34, 1.34, 0.35], [2.11, 7.98, 10.83], [3.32, 6.47, 12.27], [7.66, 4.53, 12.61], [11.26, 0.97, 6.12], [3.24, 12.0, 9.75], [11.04, 6.81, 4.84], [12.56, 8.32, 3.9], [8.82, 3.56, 3.76], [5.78, 5.95, 7.33], [12.61, 9.6, 0.53], [10.5, 7.29, 0.85], [6.35, 11.44, 4.31], [5.21, 1.85, 11.14], [9.97, 11.04, 2.6], [3.23, 7.01, 1.56], [6.81, 11.48, 11.77], [4.68, 10.99, 2.66], [11.0, 3.28, 6.62], [9.17, 12.92, 5.5], [10.21, 9.62, 0.67], [7.67, 12.29, 7.31], [9.54, 11.07, 8.03], [5.44, 2.32, 6.02], [12.81, 0.97, 4.39], [6.96, 7.99, 7.34], [3.68, 1.31, 9.36], [4.1, 6.34, 8.9], [0.15, 5.49, 8.87], [3.48, 12.17, 6.28]]}}, "density": {"method": "It's an input.", "g_per_cm3": 2.1}, "pressure": {"method": "The static pressure at that density, in r²SCAN+rVV10 by our DFT code.", "known_error": "It was within 1.5 GPa of VASP's in 19 films. It depends on the quench, and isn't a prediction of a deposited film's stress.", "gpa": -0.8}, "thermal_conductivity": {"method": "Calculated by the harmonic theory of Allen and Feldman, in r²SCAN+rVV10 without spin, by our plane-wave PAW DFT code. That relaxed the cell's atoms again at its volume, to 0.003 eV/Å, and found its force constants by perturbation theory, at 500 eV and the k-point (¼, ¼, ¼). They were interpolated to 4×4×4 wavevectors. The long-ranged forces of the Born charges are left out in this cell, where the filled and empty levels at that k-point, which may be a defect's, lie within 0.5 eV, and the levels there are smeared by 0.05 eV. A mode's diffusivity sums its couplings to the others by the heat flux, and we gave that sum's delta function a Gaussian's standard deviation of 1.1 meV, which is four spacings of the lower half of the modes. The modes have Bose–Einstein statistics, and the structure is frozen at every temperature. Anharmonicity, the long free paths of sound waves, any electrons' heat and a film's interfaces are left out.", "known_error": "It failed its check, and can read far too low. For 17 films of silicon nitride, silicon and carbon at room temperature, it gave a median 0.7 of the measured value, and 0.4 to 1.0 for eight in ten. It told them apart no better than one constant does. Hydrogenated silicon came out at a third of the measured value, and a bulk diamond-like carbon at under a tenth. Three carbon films read 0.8 to 1.5 at room temperature, and 0.4 to 0.9 at 100 K.", "cautions": ["Some of these results are doubtful; see the notes after them."], "at_300_k_w_per_m_k": 0.605, "along_x_y_and_z_at_300_k_w_per_m_k": [0.617, 0.556, 0.64], "by_temperature_w_per_m_k": {"100 K": 0.377, "150 K": 0.485, "200 K": 0.546, "250 K": 0.582, "300 K": 0.605, "400 K": 0.629, "500 K": 0.642, "600 K": 0.649}, "notes_on_the_results": {"cautions": ["In this cell, halving or doubling the Gaussian changes the value at 100 K by 13%."]}}, "run_times": ["r²SCAN+rVV10 relaxation, perturbation theory and Allen–Feldman sums in our DFT code (112 atoms): 1,914 s on 16 vCPUs (AMD EPYC)."]}